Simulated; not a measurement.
{"material": "amorphous Ta₉₂Zr₈ oxide", "family": "amorphous high-κ oxides", "design": {"base": "Ta", "second": "Zr", "second_percent": 8, "third": null, "third_percent": 0, "fourth": null, "fourth_percent": 0, "nitrogen": 0}, "nominal_atomic_percent": {"O": 71.1, "Ta": 26.59, "Zr": 2.31}, "method": "One cell of this glass, which learned potentials quenched from the melt and DFT then relaxed. One cell's values scatter about the glass's. Springs kept the hot anions from pairing. So fast a quench leaves more disorder than a real glass has, and the composition may really crystallise or unmix. VASP then calculated the cells in r²SCAN+rVV10 at one k-point, without spin. A cell counts as relaxed if no force is over 0.15 eV/Å. A learned potential proposes how the ions follow a strain or a field, and directions in which it slides are pinned. That can leave one cell's modulus a fifth too high. The moduli are Voigt's averages, an upper bound. Neighbours are counted within 1.32 times the cation's usual distance to its three nearest anions, and their means are over the cations. The mean bond length averages each kind of bond's median. The formation energy is from the elements' crystals and molecules, whose runs had their own cutoff and k-meshes, with no correction. The electrons' responses are plain r²SCAN's. The spectrum is of independent electrons on a finer mesh, with the empty bands raised by HSE06's shift. Tauc's line is fitted where α is 30,000 to 200,000 per cm, and no gap is given where it ends well below the cells' lowest transitions. The index is at 633 nm, from ε∞ in a finite field, with that spectrum's dispersion.", "check_against_measurements": {"summary": "Against measurements on dense films and bulk glasses of oxides and oxynitrides, this method's mean error, and its root-mean-square error in a change, were: density 1% low and 5% (45 cases); Young's modulus 18% low and 21% (29 cases); index 1% high and 3% (34 cases); dielectric constant κ 3% low and 37% (76 cases); Tauc gap 13% low and 23% (31 cases, and 1 with no value). Over amorphous materials of all sorts, they were 1% high and 2% for 50 bond lengths, and 1% high and 13% for 53 coordination numbers. No formation energy or thermal conductivity was compared.", "properties": {"density": {"bar": "met", "least_change_taken_as_resolved": "12%"}, "Young's modulus": {"bar": "missed, with an error in a change of 21% (23% among films), against a bar of 11% and 64% for predicting no change", "least_change_taken_as_resolved": "26%"}, "refractive index": {"bar": "missed, with an error in a change of 4.1% among films, against a bar of 3.5% and 19% for predicting no change", "least_change_taken_as_resolved": "7%"}, "dielectric constant κ": {"bar": "missed, with an error in a change of 37% (45% among films), against a bar of 15% and 90% for predicting no change", "least_change_taken_as_resolved": "57%"}, "Tauc gap": {"bar": "missed, with an error in a change of 23%, against a bar of 9% and 39% for predicting no change", "least_change_taken_as_resolved": "26%"}, "mean bond length": {"bar": "missed, with an error in a change of 2.7% among films, against a bar of 2% and 22% for predicting no change", "least_change_taken_as_resolved": "4%"}, "mean coordination number": {"bar": "missed, with an error in a change of 13% (15% among films), against a bar of 10% and 69% for predicting no change", "least_change_taken_as_resolved": "17%"}}}, "atoms_in_the_cell": {"O": 69, "Ta": 26, "Zr": 2}, "density_g_per_cm3": 7.165, "youngs_modulus_gpa": 86.88, "mean_coordination": 5.643, "mean_bond_length_angstrom": 1.968, "formation_energy_ev_per_atom": -3.059, "static_dielectric_constant": 19.25, "refractive_index": 2.086, "tauc_gap_ev": 4.686, "bulk_modulus_gpa": 68.104, "shear_modulus_gpa": 33.743, "electronic_dielectric_constant": 4.173, "hse06_gap_between_levels_at_gamma_ev": 4.601, "failures": [], "structure_from_the_learned_potential": {"cubic_cell_side_angstrom": 11.237, "positions_angstrom": {"O": [[2.999, 0.538, 1.59], [5.339, 3.74, 4.01], [5.86, 0.142, 2.505], [5.54, 9.472, 8.15], [0.441, 6.793, 1.882], [3.036, 10.681, 7.712], [7.761, 0.567, 0.513], [7.767, 6.77, 3.481], [8.974, 7.077, 0.968], [5.066, 11.211, 11.133], [8.936, 2.813, 0.84], [6.766, 3.378, 10.549], [11.162, 11.049, 9.811], [9.434, 10.438, 3.508], [4.029, 4.513, 10.688], [7.035, 9.19, 4.685], [1.157, 4.172, 2.086], [0.444, 1.625, 7.866], [5.328, 7.203, 3.845], [9.447, 0.911, 5.446], [7.42, 5.285, 8.136], [4.064, 8.089, 6.495], [6.351, 6.193, 11.11], [9.723, 2.357, 9.493], [0.431, 3.946, 6.488], [6.957, 1.568, 4.32], [7.469, 7.86, 7.119], [3.683, 9.35, 10.113], [2.703, 6.925, 3.318], [9.848, 4.783, 2.784], [7.872, 4.469, 4.499], [6.994, 4.634, 1.957], [2.537, 10.642, 5.226], [1.802, 9.739, 0.337], [1.25, 6.249, 10.506], [9.035, 9.94, 8.538], [2.851, 2.059, 6.626], [10.023, 5.177, 8.509], [7.855, 9.176, 1.68], [10.451, 4.83, 0.123], [8.931, 3.068, 6.881], [10.417, 2.085, 2.926], [5.182, 2.766, 1.512], [5.631, 8.504, 1.152], [3.257, 7.11, 9.124], [7.248, 0.822, 9.278], [7.061, 9.443, 10.426], [1.605, 8.846, 8.697], [0.287, 2.172, 0.37], [0.779, 1.269, 5.161], [8.386, 7.339, 9.756], [3.804, 1.3, 3.891], [2.497, 4.431, 4.499], [9.012, 5.801, 6.169], [11.14, 8.288, 10.501], [6.464, 2.862, 6.627], [3.131, 7.378, 0.691], [3.641, 9.382, 2.868], [0.884, 10.868, 3.104], [10.361, 7.813, 7.794], [9.811, 7.802, 4.168], [4.809, 5.671, 2.013], [7.171, 11.195, 6.817], [3.023, 4.836, 7.494], [2.417, 1.086, 10.017], [6.075, 5.782, 5.73], [0.119, 5.85, 4.585], [0.996, 3.631, 9.253], [0.302, 10.373, 7.097]], "Ta": [[8.771, 6.785, 7.995], [0.572, 1.568, 9.854], [8.417, 8.88, 3.508], [6.454, 10.542, 0.982], [10.535, 3.515, 7.989], [10.626, 3.486, 1.525], [7.383, 7.711, 0.127], [7.23, 10.341, 8.61], [3.691, 8.962, 8.139], [10.73, 6.658, 0.341], [2.038, 8.115, 10.517], [7.338, 4.507, 6.466], [7.76, 1.492, 5.989], [8.106, 2.083, 10.597], [3.155, 11.017, 11.145], [1.416, 5.599, 3.299], [4.179, 7.603, 2.221], [2.739, 10.932, 3.365], [5.376, 1.998, 3.229], [10.679, 0.639, 3.977], [5.637, 4.434, 0.519], [6.235, 5.392, 3.509], [1.714, 0.421, 6.65], [10.952, 9.442, 8.619], [9.393, 5.881, 4.25], [2.256, 3.769, 6.217]], "Zr": [[2.585, 5.115, 9.483], [5.903, 7.845, 5.781]]}}, "structure_relaxed_by_dft": {"cubic_cell_side_angstrom": 11.156, "positions_angstrom": {"O": [[3.012, 0.599, 1.539], [5.256, 3.752, 4.054], [5.815, 0.168, 2.479], [5.491, 9.235, 7.895], [0.373, 6.754, 1.742], [3.028, 10.6, 7.661], [7.761, 0.475, 0.468], [7.693, 6.744, 3.54], [8.893, 7.01, 1.201], [5.085, 11.119, 10.995], [8.818, 2.775, 0.818], [6.681, 3.295, 10.44], [11.15, 10.972, 9.704], [9.327, 10.391, 3.57], [4.002, 4.489, 10.608], [6.971, 9.114, 4.719], [1.143, 4.126, 1.971], [0.463, 1.627, 7.784], [5.243, 7.181, 3.878], [9.399, 0.976, 5.49], [7.373, 5.261, 8.174], [3.905, 7.975, 6.36], [6.364, 6.126, 10.997], [9.664, 2.285, 9.41], [0.383, 3.888, 6.373], [6.91, 1.584, 4.295], [7.488, 7.877, 7.305], [3.671, 9.284, 9.999], [2.603, 6.879, 3.258], [9.85, 4.765, 2.825], [7.805, 4.448, 4.531], [6.953, 4.625, 1.977], [2.533, 10.542, 5.158], [1.814, 9.708, 0.34], [1.183, 6.226, 10.334], [9.012, 9.898, 8.419], [2.898, 2.058, 6.55], [10.028, 5.104, 8.477], [7.837, 9.142, 1.675], [10.307, 4.802, 0.091], [8.821, 3.068, 6.867], [10.279, 2.108, 2.93], [5.135, 2.77, 1.514], [5.626, 8.428, 1.166], [3.266, 7.03, 9.044], [7.201, 0.72, 9.151], [7.055, 9.243, 10.271], [1.605, 8.745, 8.59], [0.262, 2.1, 0.407], [0.849, 1.325, 5.069], [8.705, 7.139, 9.921], [3.74, 1.32, 3.886], [2.398, 4.402, 4.353], [8.942, 5.779, 6.206], [11.082, 8.318, 10.401], [6.372, 2.836, 6.648], [3.118, 7.307, 0.669], [3.587, 9.341, 2.783], [0.821, 10.799, 3.038], [10.347, 7.741, 7.711], [9.762, 7.776, 4.199], [4.775, 5.64, 2.003], [7.063, 11.041, 6.702], [2.924, 4.826, 7.375], [2.466, 1.147, 9.905], [6.035, 5.828, 5.792], [0.128, 5.874, 4.63], [0.998, 3.571, 9.216], [0.318, 10.323, 6.969]], "Ta": [[8.811, 6.691, 8.033], [0.61, 1.589, 9.803], [8.353, 8.808, 3.522], [6.407, 10.44, 0.99], [10.459, 3.426, 7.88], [10.509, 3.466, 1.491], [7.382, 7.628, 0.205], [7.183, 10.144, 8.466], [3.592, 8.803, 8.027], [10.51, 6.659, 0.192], [2.025, 8.067, 10.463], [7.249, 4.496, 6.488], [7.66, 1.479, 5.984], [8.036, 2.004, 10.479], [3.172, 10.968, 11.019], [1.261, 5.6, 3.179], [4.125, 7.536, 2.256], [2.672, 10.888, 3.296], [5.313, 2.014, 3.232], [10.584, 0.678, 3.987], [5.609, 4.398, 0.5], [6.166, 5.384, 3.526], [1.776, 0.441, 6.587], [10.904, 9.415, 8.505], [9.337, 5.856, 4.29], [2.218, 3.737, 6.068]], "Zr": [[2.547, 5.066, 9.381], [5.86, 7.878, 5.914]]}}, "run_times": ["melt and quench on the learned potential PET-MAD-S 1.6 (with VASP's single points, to correct its pressure), 6 runs (97 to 100 atoms): 4,914 to 7,905 s each on 4 vCPUs (AMD EPYC, Intel Xeon).", "r²SCAN+rVV10 relaxation in VASP, 6 runs (97 to 100 atoms): 550 to 2,264 s each on 16 vCPUs (AMD EPYC, Intel Xeon).", "r²SCAN response to a field in VASP, 4 runs (97 to 100 atoms): 1,869 to 3,613 s each on 16 vCPUs (AMD EPYC).", "r²SCAN+rVV10 force constants in VASP, 4 runs (97 to 100 atoms): 549 to 1,031 s each on 16 vCPUs (AMD EPYC).", "r²SCAN+rVV10 elastic constants in VASP, 5 runs (97 to 100 atoms): 1,117 to 1,429 s each on 16 vCPUs (AMD EPYC).", "HSE06 levels in VASP, 4 runs (97 to 100 atoms): 266 to 379 s each on 16 vCPUs (AMD EPYC, Intel Xeon).", "r²SCAN optical spectrum in VASP, 4 runs (97 to 100 atoms): 595 to 1,040 s each on 16 vCPUs (AMD EPYC, Intel Xeon).", "r²SCAN response to a field in VASP (again, by damped steps, as the Born charges had missed their sum rule) (97 atoms): 4,244 s on 16 vCPUs (AMD EPYC).", "r²SCAN+rVV10 elastic constants in VASP, with no result: 878 s on 16 vCPUs (AMD EPYC)."]}